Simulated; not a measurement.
{"formula": "YCoPdGe2", "space_group": "I-4m2", "property": "electric field gradients and quadrupole couplings", "method": {"name": "r²SCAN", "program": "our DFT code", "known_error": "In our tests on 74 crystals, none a known magnet or with a U, 83 quadrupole couplings lay typically 10% from the measured ones, but small ones can be far off, and in four salts with nearly degenerate d orbitals Fe's Mössbauer splittings were mostly 1.6 to 3 times too large."}, "notes": ["The gradients are for atoms at rest. Vzz is the tensor's principal value of largest size. A coupling is the size of eQVzz/h, for the isotope's tabulated quadrupole moment Q (Stone, IAEA, INDC(NDS)-0833, 2021).", "The gradient at Pd is what is left of large parts that cancel. In our repeats of gradients over 0.3 × 10²¹ V/m² that passed our other checks, our DFT code's and VASP's sizes differed by over a quarter at 3 of 36 sites of Pd and 12 of 55 of Pt.", "The gradients are those of the magnetic state, whose order, uneven filling of the orbitals or slight distortion can give a site a gradient or an asymmetry that the structure's symmetry forbids. Where it makes a site's atoms differ, the largest is given. An NQR line leaves out the hyperfine field of that order, which would split it.", "The remaining notes are on the crystal's structure and ground state.", "r²SCAN puts the magnetic metals Cr, Fe and Co too low in energy beside many of their compounds, so one that has been made can seem unstable, most of all where that element is among its competing phases.", "r²SCAN can give a metal moments that are too large, or that the real one lacks, and can choose the wrong order."], "caution": "Some of these results are doubtful; see the notes after them.", "structure": {"cell": {"a": 4.118, "c": 10.15}, "sites": [["Y", "2a", 0, 0, 0], ["Co", "2c", 0, 0.5, 0.25], ["Pd", "2d", 0, 0.5, 0.75], ["Ge", "4e", 0, 0, 0.3776]], "relaxed_in": "r²SCAN", "starting_structure": "a calculated one from the Alexandria database"}, "values": {"sites": {"Y": {"Vzz_1e21_V_per_m2": -1.21, "asymmetry": 0.05}, "Co": {"Vzz_1e21_V_per_m2": -0.23, "asymmetry": 0.4, "Vzz_axis": "along c", "isotope": "59Co", "quadrupole_coupling_size_MHz": 2.33, "highest_NQR_line_MHz": 0.491}, "Pd": {"Vzz_1e21_V_per_m2": 0.75, "asymmetry": 0.05, "isotope": "105Pd", "quadrupole_coupling_size_MHz": 11.9, "highest_NQR_line_MHz": 3.58}, "Ge": {"Vzz_1e21_V_per_m2": 5.84, "asymmetry": 0.06, "isotope": "73Ge", "quadrupole_coupling_size_MHz": 27.7, "highest_NQR_line_MHz": 4.61}}}, "ground_state": {"method": "r²SCAN", "program": "our DFT code", "energy_above_hull_meV_per_atom": 9, "magnetic_order": "antiferromagnetic"}, "notes_on_the_results": {"notes": ["By Löwdin's projections, Co's d orbitals hold 7.82 electrons, and dxy + dx²−y² − (dxz + dyz)/2 − dz² is −0.01, with z along the axis of Vzz. These counts move charge from anions to cations, so they compare only between sites with like neighbours, and to about 0.03 electron. A positive imbalance makes Vzz more positive, but uneven p orbitals, which aren't counted, often outweigh it.", "At Y, Pd and Ge, a coarser mesh of k-points may change the gradient by up to a quarter, or by 0.04 × 10²¹ V/m² where it is small."]}, "run_times": {"this_property": ["Our DFT code, r²SCAN single point with electric field gradients, 2 runs (10 atoms, spin-polarised): 1.8 min (1,152 k-points) and 2.8 min (2,352 k-points) on 16 vCPUs (AMD EPYC).", "Our DFT code, r²SCAN single point (10 atoms, 576 k-points, spin-polarised): 87 s on 16 vCPUs (AMD EPYC).", "Together these used 97 vCPU-minutes."]}}